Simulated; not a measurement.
{"formula": "Tl3PuCl6", "space_group": "P2_1/c", "property": "effective masses", "method": {"name": "r²SCAN+rVV10 without spin–orbit coupling or phonons, as the bare bands' conductivity masses, averaged over each edge's carriers at 300 K", "program": "The DFT code and BoltzTraP2 26.3.1"}, "notes": ["A carrier's mass is the harmonic mean over directions.", "The distance to the next band is the least at one k-point, among the states within 0.1 eV of the edge.", "A density-of-states mass is that of one band with both spins which would hold as many carriers.", "The moments are held in their order, which a real crystal may have lost at 300 K. Another order, even of nearly the same energy, can halve or double a heavy mass.", "Values are capped at 50 mₑ. A heavier mass is only rough, and the interpolation's noise can make it far too light.", "In reality an actinide's 5f bands are much changed by spin–orbit coupling and by correlation, which are left out, so the figures for any edge that is made of them are only a rough guide.", "Coordinates of k are in the reciprocal axes of the conventional cell.", "The remaining notes are on the crystal's structure and ground state.", "A partly filled 5f shell has several states in r²SCAN, and a calculation can end in one that is up to 0.1 eV per atom above the lowest, with another gap and another ranking of the magnetic orders.", "r²SCAN puts the filled 5f levels of plutonium too high and the empty ones too low, so the real gap may be much wider than r²SCAN's, as it was by 1.5 to 2 eV in our tests of three dioxides.", "With spin–orbit coupling a gap in r²SCAN+rVV10 is usually too narrow, so it needn't be nearer the real one than the gap without.", "r²SCAN+rVV10 can choose the wrong magnetic order, or give one to a crystal that really has none."], "caution": "Some of these results are doubtful; see the notes after them.", "values": {"electron_mass_mₑ": "over 50", "electron_masses_by_direction_mₑ": {"along b": 35, "at 4° from a": "over 50", "at 4° from the normal to the ab plane": "over 50"}, "electron_density_of_states_mass_mₑ": 17, "effective_density_of_conduction_states_at_300_K_per_cm3": 1.7e+21, "conduction_bottom_at": "zone-boundary point k = (0.5, 0.5, −0.5)", "distance_to_the_next_conduction_band_of_its_spin_eV": 0.0, "distance_to_the_conduction_bottom_of_the_other_spin_eV": 1.35, "hole_mass_mₑ": "over 50", "hole_masses_by_direction_mₑ": {"at 17° from the normal to the bc plane": "over 50", "along b": "over 50", "at 17° from c": "over 50"}, "hole_density_of_states_mass_mₑ": 19, "effective_density_of_valence_states_at_300_K_per_cm3": 2.2e+21, "valence_top_at": "Γ", "distance_to_the_next_valence_band_of_its_spin_eV": 0.0, "distance_to_the_valence_top_of_the_other_spin_eV": 1.77}, "structure": {"cell": {"a": 7.198, "b": 8.319, "c": 12.117, "beta": 120.48}, "sites": [["Tl", "2a", 0, 0, 0], ["Tl", "4e", 0.1987, 0.0913, 0.7438], ["Pu", "2d", 0.5, 0, 0.5], ["Cl", "4e", 0.137, 0.1578, 0.4537], ["Cl", "4e", 0.2753, 0.718, 0.4219], ["Cl", "4e", 0.4193, 0.0684, 0.2609]], "relaxed_in": "r²SCAN+rVV10", "starting_structure": "a calculated one from the Alexandria database"}, "ground_state": {"method": "r²SCAN+rVV10", "program": "dft", "energy_above_hull_meV_per_atom": 50, "magnetic_order": "ferromagnetic", "kind_of_order_is_decided_in_this_method": false}, "notes_on_the_results": {"notes": ["Electrons, whose edge lies at the zone-boundary point k = (0.5, 0.5, −0.5): 34.7 mₑ along b, 53 at 4° from a and 110 at 4° from the normal to the ab plane, with a harmonic mean of 53. Their density-of-states mass, that of one band with both spins which would hold as many carriers as all their valleys do, is 16.8 mₑ. Two bands of one spin meet at the edge, to within 5 meV. The other spin's edge lies about 1.35 eV higher.", "Holes, whose edge lies at Γ: 540 mₑ at 17° from the normal to the bc plane, 1000 along b and 4100 at 17° from c, with a harmonic mean of 970. Their density-of-states mass, that of one band with both spins which would hold as many carriers as all their valleys do, is 19.5 mₑ. At the edge's own wavevector, the next band of its spin lies 0.02 eV lower. Among the states within 0.1 eV of the edge, that vertical distance falls to zero. The other spin's edge lies about 1.77 eV lower.", "HSE06 puts the valence top at zone-boundary point k = (0, 0.5, 0.5), so the holes' masses may differ from these.", "The gap of these bands, 1.13 eV, is well under HSE06's, 3.52, so their edges may be other states than the real ones, or have other shapes.", "The interpolation failed our checks on a uniform k-mesh of 90 points, so these masses are from one of 240, with any finer points near the band edges.", "The remaining notes are on the crystal's structure and ground state.", "The ground state's moments on plutonium are the spins alone, without the orbital moments that spin–orbit coupling brings. The real moments on plutonium, and their order, may be quite different, or they may vanish.", "The magnetic order is undecided, since the lowest states are too close to rank with confidence."], "on_the_method": {"known_error": "We have no test on magnets or on bands as narrow as its electrons' and holes', whose masses depend strongly on the functional, and whose real carriers often hop as small polarons."}}, "run_times": {"this_property": ["r²SCAN+rVV10 single point with band energies, 9 runs (20 atoms, 128 k-points, spin-polarised): from 4.2 min (bands at 1 k-point) to 9.9 min (bands at 320 k-points) on 16 vCPUs (Intel Xeon), summing to 59 min.", "BoltzTraP2, band interpolation and Boltzmann transport, 2 runs (20 atoms, 10 bands): 2 s (41 irreducible k-points) and 3 s (219 irreducible k-points) on 4 vCPUs (AMD EPYC).", "Together these used 16 vCPU-hours."]}}